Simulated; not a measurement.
{"formula": "In2SnSe4", "space_group": "C2/m", "property": "relaxed structure and formation energy", "method": {"name": "r²SCAN+rVV10", "program": "dft", "known_error": "On compounds with a large volume per atom in our tests, it missed measured formation enthalpies by 0.06 eV per atom and volumes by 1.7% on average. Its competing phases and elements may have used one too. Put on one zero, their energies agreed within 0.13 meV per atom in nine of ten, but about one magnetic run in fifty ended in another state."}, "notes": ["A learned potential took the relaxation's first steps, and DFT finished it. No distortion of lower symmetry was looked for, except any that an order of spins or orbitals brings, so the crystal may be unstable against one.", "The values with spin–orbit coupling rest on a further run, with no atom moved. All the others leave it out.", "The hull is built from a list of measured and predicted phases of these elements, in the same method. Most of those were relaxed by a learned potential and then loosely by DFT, which in a few left the potential's cell as it was.", "A label such as Se1 counts that element's sites, in the structure's order.", "The formation energy is relative to fcc In, grey Sn and trigonal Se.", "Our list of phases has no other structure of this formula, so none was compared."], "caution": "Some of these results are doubtful; see the notes after them.", "values": {"formation_energy_eV_per_atom": -0.58, "energy_above_hull_meV_per_atom": 38, "cohesive_energy_eV_per_atom": 3.38, "band_gap_eV": 0.0, "states_at_fermi_level_per_eV_per_atom": 0.04, "unenhanced_sommerfeld_coefficient_mJ_per_K2_per_mol_of_atoms": 0.09, "density_g_per_cm3": 5.85, "volume_Å3_per_atom": 26.95, "magnetic_order": "none", "formation_energy_with_spin_orbit_eV_per_atom": -0.576, "band_gap_with_spin_orbit_eV": 0.0, "states_at_fermi_level_with_spin_orbit_per_eV_per_atom": 0.04, "dimensions_of_bonding": 3, "is_polar": false, "nearest_neighbours_Å": {"In–Se": 2.7, "Sn–Se": 2.97}, "neighbours": {"In": "6 Se at 2.70 to 2.91 Å [InSe₆ octahedron, angles 83 to 97°]", "Sn": "6 Se at 2.97 Å [SnSe₆ octahedron, angles 81 to 99°]", "Se1": "3 In (2 at 2.72 and 1 at 2.75 Å) and 1 Sn at 2.97 Å", "Se2": "3 In (1 at 2.70 and 2 at 2.91 Å) and 2 Sn at 2.97 Å"}, "shortest_distances_of_other_pairs_Å": {"In–Sn": 3.65, "In–In": 3.77}, "lowest_mixture_of_other_formulas": [{"formula": "In2Se3", "space_group": "I4_1/amd", "share_of_atoms": 0.714, "formation_energy_eV_per_atom": -0.674, "structure_is_by_analogy": true}, {"formula": "SnSe", "space_group": "Pnma", "share_of_atoms": 0.286, "formation_energy_eV_per_atom": -0.478, "structure_is_from": "the Materials Project"}], "energy_above_that_mixture_meV_per_atom": 38}, "structure": {"cell": {"a": 14.916, "b": 4.05, "c": 6.808, "beta": 113.47}, "sites": [["In", "4i", 0.2659, 0, 0.2827], ["Sn", "2a", 0, 0, 0], ["Se", "4i", 0.1302, 0, 0.4623], ["Se", "4i", 0.3563, 0, 0.0085]], "relaxed_in": "r²SCAN+rVV10", "before_relaxation": {"source": "a calculated one from the Alexandria database", "space_group": "C2/m", "cell": {"a": 15.025, "b": 4.135, "c": 6.902, "beta": 112.96}, "sites": [["In", "4i", 0.2679, 0, 0.2848], ["Sn", "2a", 0, 0, 0], ["Se", "4i", 0.131, 0, 0.46], ["Se", "4i", 0.3554, 0, 0.0047]]}}, "notes_on_the_results": {"notes": ["The states at the Fermi level are averaged over about 0.1 eV. Its bands overlap so little that this average may be what gives it most of them, so they and the Sommerfeld coefficient are only rough.", "Through its 6 Se, In shares a face with 1 Sn, edges with 6 In, and corners with 6 Sn. Through its 6 Se, Sn shares faces with 2 In, edges with 2 Sn, and corners with 12 In.", "The relaxed crystal is itself among the listed phases, one from Alexandria.", "No moments survive from a start with parallel spins.", "It has no gap, as the valence and conduction bands overlap, by at least 0.10 eV.", "With spin–orbit coupling it has no gap, as the valence and conduction bands overlap by at least 0.11 eV. Without it there is none, as they overlap by at least 0.10 eV. The two overlaps come from different k-points, so a change in them needn't all be the coupling's.", "Its bands, in r²SCAN+rVV10, touch or overlap only slightly, and that functional can close a real gap."]}, "run_times": {"relaxation_and_ground_state": ["The learned potential PET-MAD, first guess at the structure, which DFT may not use (7 atoms): 12 s on 4 vCPUs (Intel Xeon).", "r²SCAN+rVV10 single point, 2 runs (7 atoms): 10 s (48 k-points, spin-polarised) and 11 s (200 k-points, light settings) on 4 vCPUs (AMD EPYC).", "r²SCAN+rVV10 single point, 2 runs (7 atoms): 10 s (200 k-points, spin-polarised, light settings) and 11 s (480 k-points) on 16 vCPUs (AMD EPYC).", "r²SCAN+rVV10 relaxation (7 atoms, 192 k-points, 7 steps): 12 s on 16 vCPUs (AMD EPYC).", "r²SCAN+rVV10 single point with band energies, 3 runs (7 atoms, 240 k-points): from 9 s (bands at 367 k-points) to 27 s (bands at 1,149 k-points) on 16 vCPUs (AMD EPYC), summing to 45 s.", "r²SCAN+rVV10 single point with density of states (7 atoms, 135 k-points, 1,080-point k-mesh for the density of states): 13 s on 16 vCPUs (AMD EPYC).", "r²SCAN+rVV10+SOC single point with density of states (7 atoms, 135 k-points, 1,080-point k-mesh for the density of states): 2.1 min on 16 vCPUs (AMD EPYC).", "r²SCAN+rVV10+SOC single point with band energies (7 atoms, 135 k-points, bands at 11 k-points): 12 s on 16 vCPUs (AMD EPYC).", "Together these used 64 vCPU-minutes."]}}